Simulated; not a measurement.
{"formula": "MgGeN2", "space_group": "Pna2_1", "property": "vacancy", "of": {"defect": "Ge vacancy", "charge": 0}, "method": {"name": "r²SCAN supercell, relaxed in a fixed cell", "program": "dft", "known_error": "In 25 pure metals the vacancy's energy was 0.3 eV from the measured one on average and up to 1.1 eV off, and five vacancies other than O's in compounds with a gap were 0.2 to 1.1 eV too low; no alloy or metallic compound was checked, and of magnetic compounds only two oxides, whose O vacancies were 0.3 and 0.9 eV too high."}, "notes": ["It is in a supercell of 64 atoms that repeats every 10.0 Å.", "In the compound the chemical potential of Ge is at most its element's, and wherever it is lower, the vacancy costs less by as much.", "Only the neutral defect was calculated, though in a crystal with a gap a charged one may cost less.", "The remaining notes are on the crystal's structure and ground state.", "The gap in r²SCAN is typically 20 to 30% too narrow, by our tests."], "caution": "Some of these results are doubtful; see the notes after them.", "structure": {"cell": {"a": 5.497, "b": 6.606, "c": 5.171}, "sites": [["Mg", "4a", 0.0849, 0.1234, 0], ["Ge", "4a", 0.0736, 0.6258, 0.0078], ["N", "4a", 0.0598, 0.6066, 0.3673], ["N", "4a", 0.1006, 0.1439, 0.406]], "relaxed_in": "r²SCAN", "starting_structure": "a calculated one from the Materials Project"}, "values": {"formation_energy_with_its_atom_put_in_its_element_eV": 7.82, "element_as": "Ge (space group Fd-3m)", "change_of_net_moment_muB": 0.0}, "ground_state": {"method": "r²SCAN", "program": "dft", "energy_above_hull_meV_per_atom": 0, "magnetic_order": "none"}, "notes_on_the_results": {"notes": ["With no atom moved, it would take 11.35 eV in a run without spin, and perhaps far less with spin.", "Relaxing moves the nearest atoms: 4 N by between 1.31 Å inwards and 0.16 Å outwards. That counts only the distance from the site, and the whole move is up to 2.03 Å. The distances that shorten by 0.4 Å or more, to under 3.6 Å, are 2 N–N from 3.03 to 1.34 Å, 1 Mg–N from 3.08 to 2.47 Å, 1 Mg–N from 3.88 to 2.90 Å, 1 Mg–N from 4.84 to 2.97 Å, 1 Mg–N from 4.35 to 3.01 Å, 1 Ge–N from 4.43 to 2.86 Å and 6 more, which may include new bonds.", "The crystal's gap in r²SCAN is 3.35 eV, and the vacancy leaves 4.0 electrons in it, about 1.0 eV above the valence band (from 0.7 to 1.2 eV in this cell), and 2.0 empty states in it, about 2.6 eV above the valence band. Further filled levels lie up to about 0.2 eV above the valence band.", "A learned potential (PET-OMat) gave DFT its first guess. It also pushed the atoms around this vacancy to look for other minima, and the lowest that it reached in that way led DFT to the form that counts. Such a search can miss a still lower one. Six further starting structures for DFT had a new bond or two between the vacancy's anions. Those gave no clearly lower form. Also relaxed: the same site from a starting structure with bonded anions, 0.51 eV higher (its largest move is N's 1.96 Å, its shortest new contact is N–N at 1.23 Å and its highest filled level lies about 0.9 eV above the valence band); the same site from a starting structure with bonded anions, 0.74 eV higher (its largest move is N's 2.12 Å, its shortest new contact is N–N at 1.33 Å and its highest filled level lies about 1.2 eV above the valence band); the same site from the undistorted crystal, 0.91 eV higher (its largest move is N's 0.30 Å); the same site from a starting structure with bonded anions, 1.51 eV higher; the same site from a starting structure with bonded anions, 2.99 eV higher; the same site from a starting structure with bonded anions, 3.32 eV higher.", "The remaining notes are on the crystal's structure and ground state.", "An estimate puts this formula's other structure higher. It rests on a stored DFT result in the DFT code's r²SCAN+rVV10, shifted by a fit to the scale of the DFT code's r²SCAN. Only the shift depends on a structure that a learned potential relaxed."]}, "run_times": {"this_property": ["The learned potential PET-OMat, relaxations of a supercell with a vacancy (63 atoms, 1 defect position): 87 s on 16 vCPUs (AMD EPYC).", "r²SCAN relaxation in a fixed cell, 13 runs (2×2×2 k-mesh): from 22 s (64 atoms, 5 steps) to 96 s (63 atoms, spin-polarised, 9 steps) on 16 vCPUs (AMD EPYC), summing to 11 min.", "r²SCAN single point, 20 runs (63 atoms): from 19 s (2×2×2 k-mesh) to 43 s (2×2×2 k-mesh, spin-polarised) on 16 vCPUs (AMD EPYC), summing to 9.8 min.", "r²SCAN single point, 2 runs (16 atoms): 7 s (32 k-points) and 20 s (108 k-points) on 4 vCPUs (AMD EPYC).", "Together these used 6.0 vCPU-hours.", "Its runs, timed or not, include those on the perfect crystal, but not any shared ones behind its element's energy."]}}